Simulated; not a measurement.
{"formula": "RbGdF4", "space_group": "P4/mmm", "property": "band gap", "method": {"name": "HSE06, without phonons or spin–orbit coupling", "program": "dft", "known_error": "In our tests on 19 halides to which it gave over 6 eV, HSE06 was 2 eV narrower than the measured gap on average."}, "notes": ["The least direct gap is taken within one spin.", "HSE06 with spin–orbit coupling isn't set up here for magnets.", "The remaining notes are on the crystal's structure and ground state.", "r²SCAN can choose the wrong magnetic order, or give one to a crystal that really has none."], "caution": "The crystal's structure or ground state is in some doubt; see the notes after the results.", "structure": {"cell": {"a": 3.917, "c": 6.551}, "sites": [["Rb", "1a", 0, 0, 0], ["Gd", "1d", 0.5, 0.5, 0.5], ["F", "4i", 0, 0.5, 0.3046]], "relaxed_in": "r²SCAN", "starting_structure": "a calculated one, made by putting other elements into a structure from the Materials Project or the Crystallography Open Database and relaxing it with the learned potential PET-OMat"}, "values": {"band_gap_eV": 8.18, "gap_type": "between opposite spins", "valence_top_at": "M", "conduction_bottom_at": "Γ", "least_direct_gap_eV": 8.48, "least_direct_gap_at": "Γ", "band_gap_with_spin_orbit_eV": null}, "ground_state": {"method": "r²SCAN", "program": "dft", "energy_above_hull_meV_per_atom": 28, "band_gap_eV": 5.87, "magnetic_order": "ferromagnetic", "kind_of_order_is_decided_in_this_method": false}, "notes_on_the_results": {"notes": ["The valence top is in the minority spin, and the conduction bottom in the other.", "The remaining notes are on the crystal's structure and ground state.", "The crystal lies 28 meV per atom above another structure of this formula, one built by analogy with a form of RbNdF₄, in space group Pnma.", "The magnetic order is undecided, since the lowest states are too close to rank with confidence."]}, "run_times": {"this_property": ["HSE06 single point with band energies (6 atoms, 75 k-points, bands at 5 k-points, spin-polarised): 9 s on 16 vCPUs (AMD EPYC)."]}}